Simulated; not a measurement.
{"formula": "C4H8CuF2N2O2", "space_group": "P2_1/c", "property": "band gap and magnetic moments under pressure", "method": {"name": "r²SCAN+rVV10, from cells of slightly less and more volume with the shape and atoms relaxed, at 0 K", "program": "dft", "known_error": "In our tests of r²SCAN on nine mostly stiff crystals without moments, the gap's dE/d ln V was on average 1.0 eV from the measured one and its dE/dP 7 meV per GPa, though a soft crystal's error per GPa can be many times that, and those tests say nothing of a magnet's slopes."}, "notes": ["Its molecules, chains or layers are only weakly bound to one another, so the modulus, and any slope per GPa, is rough.", "The remaining notes are on the crystal's structure and ground state.", "r²SCAN binds monovalent Cu in oxides too weakly against divalent Cu and the metal, by about 0.1 eV for each Cu atom in our test against measurement. So it makes Cu₂O unstable against CuO and Cu, though the real one is stable.", "Without a U, the gap in r²SCAN+rVV10 of a compound with moments on an open d shell can be several times too narrow.", "r²SCAN+rVV10 can choose the wrong magnetic order, or give one to a crystal that really has none."], "caution": "Some of these results are doubtful; see the notes after them.", "values": {"gap_slope_with_pressure_meV_per_GPa": -144, "gap_slope_with_log_volume_eV": 2.23, "least_direct_gap_slope_with_log_volume_eV": null, "log_moment_slope_with_log_volume": 0.11, "hydrostatic_bulk_modulus_GPa": 15.5}, "structure": {"cell": {"a": 7.511, "b": 7.39, "c": 6.753, "beta": 114.87}, "sites": [["N", "4e", 0.3212, 0.0335, 1.0089], ["H", "4e", 0.0483, 0.1152, 0.3652], ["H", "4e", 0.1051, 0.5908, 0.89], ["H", "4e", 0.2496, 0.1807, 0.7247], ["H", "4e", 0.4274, 0.6195, 0.7913], ["Cu", "2a", 0, 0, 0], ["C", "4e", 0.3614, 0.0993, 0.8481], ["C", "4e", 0.4601, 0.5659, 0.6607], ["O", "4e", 0.1173, 0.0219, 0.3172], ["F", "4e", 0.0594, 0.7426, 0.034]], "relaxed_in": "r²SCAN+rVV10", "starting_structure": "a measured one from the Crystallography Open Database"}, "ground_state": {"method": "r²SCAN+rVV10", "program": "dft", "energy_above_hull_meV_per_atom": 206, "band_gap_eV": 1.12, "magnetic_order": "antiferromagnetic"}, "notes_on_the_results": {"notes": ["With 2% less and more volume (steps of 0.02 in ln V), and the shape and atoms relaxed, in the same magnetic order, the pressure changes by +0.33 and −0.29 GPa, which is a bulk modulus of 15.5 GPa. Each 1% of volume changes a by 0.39%, b by 0.21% and c by 0.20%, and the angles too.", "The r²SCAN+rVV10 gap changes by −41 meV when squeezed and by +48 meV when stretched, so dE/d ln V is 2.23 eV and dE/dP is −144.4 meV per GPa.", "The least direct gap changes by −34 meV when squeezed and by +44 meV when stretched. Those make no single slope. The squeezed side alone gives a dE/d ln V of 1.70 eV and the stretched side 2.18, and neither counts as a result.", "The integral of the spin density's size, which is 0.06 μB per atom, changes by −0.28% when squeezed and by +0.17% when stretched, so d ln m/d ln V is 0.11.", "The remaining notes are on the crystal's structure and ground state.", "Its volume ends 8% smaller than in the measured structure from which it began. The calculation leaves out thermal and zero-point expansion.", "Started from a learned potential's guess instead, DFT relaxes the crystal into another form, with space group P2_1/c and 8.69 Å³ per atom, which is 6 meV per atom lower, and which the energy above the hull doesn't count."]}, "run_times": {"this_property": ["r²SCAN+rVV10 relaxation in a fixed cell, 9 runs (38 atoms, 120 k-points, spin-polarised): from 58 s (4 steps) to 1.9 min (7 steps) on 16 vCPUs, summing to 13 min.", "r²SCAN+rVV10 single point with band energies, 3 runs (38 atoms, 120 k-points, spin-polarised): from 31 s to 36 s (both of those: bands at 70 k-points) on 16 vCPUs (AMD EPYC), summing to 98 s.", "Together these used 3.9 vCPU-hours."]}}